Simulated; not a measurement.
{"formula": "Rb3MgCd2F9", "space_group": "P-3m1", "property": "band gap", "method": {"name": "HSE06, without phonons or spin–orbit coupling, but for the values that name the coupling", "program": "dft"}, "structure": {"cell": {"a": 6.053, "c": 7.436}, "sites": [["Rb", "1a", 0, 0, 0], ["Rb", "2d", "1/3", "2/3", 0.3301], ["Mg", "1b", 0, 0, 0.5], ["Cd", "2d", "1/3", "2/3", 0.8179], ["F", "3e", 0.5, 0, 0], ["F", "6i", 0.1564, 0.8436, 0.6537]], "relaxed_in": "r²SCAN", "starting_structure": "a calculated one from the Alexandria database"}, "values": {"band_gap_eV": 6.4, "gap_type": "indirect", "valence_top_at": "A", "conduction_bottom_at": "Γ", "least_direct_gap_eV": 6.48, "least_direct_gap_at": "Γ", "band_gap_with_spin_orbit_eV": 6.39}, "ground_state": {"method": "r²SCAN", "program": "dft", "energy_above_hull_meV_per_atom": 1, "band_gap_eV": 5.08, "magnetic_order": "none"}, "notes_on_the_results": {"notes": ["The gap with spin–orbit coupling is HSE06's, less the 0.01 eV that the coupling takes from the gap in r²SCAN on this structure."], "on_the_method": {"known_error": "In our tests on 19 halides to which it gave over 6 eV, HSE06 was 2 eV narrower than the measured gap on average."}}, "run_times": {"this_property": ["HSE06 single point with band energies (15 atoms, 18 k-points, bands at 2 k-points): 10 s on 16 vCPUs (AMD EPYC).", "r²SCAN+SOC single point with band energies (15 atoms, 36 k-points, with a search for the band edges over many further k-points): 6 s on 16 vCPUs (AMD EPYC).", "Together these used 4.3 vCPU-minutes.", "Of these, the runs added for a study of the band edges with spin–orbit coupling (methods run: r²SCAN+SOC) used 96 vCPU-seconds.", "A calculation may also rest on runs that weren't added for it."]}}